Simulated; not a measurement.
{"formula": "FeCoAs", "space_group": "F-43m", "property": "magnetic ground state among collinear orders", "method": {"name": "r²SCAN", "program": "dft", "known_error": "On metals of V to Ni other than oxides and halides in our tests, it told rightly whether a magnet has a net moment or is an antiferromagnet in 82 of 96, made strong magnets' net moments 14% too large on average, and gave moments to 13 of 22 that have no magnetic order. Its competing phases and elements may have used any of our builds. Put on one zero, their energies agreed within 0.13 meV per atom in nine of ten, but about one magnetic run in fifty ended in another state."}, "notes": ["The moments are spins alone, and a site's is that within a sphere whose radius is about 0.4 of its atom's shortest bond.", "The polarisation is averaged over about 0.1 eV.", "r²SCAN puts the magnetic metals Cr, Fe and Co too low in energy beside many of their compounds, so one that has been made can seem unstable, most of all where that element is among its competing phases.", "r²SCAN can give a metal moments that are too large, or that the real one lacks, and can choose the wrong order."], "caution": "Some of these results are doubtful; see the notes after them.", "structure": {"cell": {"a": 5.492}, "sites": [["Fe", "4a", 0, 0, 0], ["Co", "4c", 0.25, 0.25, 0.25], ["As", "4b", 0.5, 0.5, 0.5]], "relaxed_in": "r²SCAN", "starting_structure": "a calculated one from the Open Quantum Materials Database"}, "values": {"magnetic_order": "ferromagnetic", "kind_of_order_is_decided_in_this_method": true, "net_moment_μB_per_formula_unit": 4.0, "magnetisation_T": 1.13, "site_moments_μB": {"Fe": 3.05, "Co": 1.04}, "spin_polarisation_at_fermi_level_percent": 100, "whole_band_gap_of_the_insulating_spin_eV": 1.09, "list_of_orders": [{"order": "parallel spins", "energy_meV_per_magnetic_atom": 0}, {"order": "spins opposed in half of the Fe–Fe pairs at 3.88 Å and 2/3 at 5.49 Å", "energy_meV_per_magnetic_atom": 124}, {"order": "spins opposed in half of the Fe–Fe pairs at 3.88 Å and all at 5.49 Å", "energy_meV_per_magnetic_atom": 133}, {"order": "spins opposed in half of the Fe–Fe pairs at 3.88 Å and 1/6 at 5.49 Å", "energy_meV_per_magnetic_atom": 146}]}, "ground_state": {"method": "r²SCAN", "program": "dft", "energy_above_hull_meV_per_atom": 87}, "notes_on_the_results": {"notes": ["By their coarse meshes of k-points, the list's energies can be several meV off.", "This is the lowest state found from ten collinear starts. The list's distances and energies, per Fe or Co atom, are from rougher runs with fewer k-points, on the structure relaxed from parallel spins. With the two compared states relaxed and with the full k-points, the best other state (spins opposed in half of the pairs at 3.88 Å and all at 5.49 Å) lies 125 meV per Fe or Co atom higher. The list leaves out further states, from +188 up.", "It is a half-metal, with its gap in the minority spin."]}}